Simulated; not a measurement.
{"formula": "Cu10Te4S13", "space_group": "Cm", "property": "spin–orbit splittings at the band edges", "method": {"name": "r²SCAN with spin–orbit coupling", "program": "dft", "known_error": "In our tests on 11 semiconductors with no atom heavier than tellurium, r²SCAN's split-off energies were typically 5% under the measured ones (in Carrier and Wei, arXiv:cond-mat/0403409), while its gaps are usually too narrow, and its spin splittings have had only one test against measurement (Sakano et al., arXiv:1205.3005)."}, "notes": ["The bands, and so the gap, were made self-consistent with spin–orbit coupling, with no atom moved.", "Coordinates of k are in the reciprocal axes of the conventional cell.", "The remaining notes are on the crystal's structure and ground state.", "r²SCAN puts Cu's and Ag's filled d levels too high, so such a compound's gap is typically 0.6 to 1.1 eV too narrow, and can close."], "caution": "Some of these results are doubtful; see the notes after them.", "values": {"r²SCAN_gap_without_the_coupling_eV": 0.57, "r²SCAN_gap_with_the_coupling_eV": 0.55, "valence_top_at": "Γ", "conduction_bottom_at": "near k = (0.96, 0, −0.46)", "valence_spin_splitting_meV": 0, "valence_spin_splitting_coefficient_α_eV_Å": 0.07, "conduction_spin_splitting_meV": 5, "conduction_spin_splitting_coefficient_α_eV_Å": 0.09}, "structure": {"cell": {"a": 10.142, "b": 14.619, "c": 8.914, "beta": 124.49}, "sites": [["Cu", "2a", 0, 0, 0], ["Cu", "2a", 0.4311, 0, 0.9897], ["Cu", "4b", 0.0952, 0.3742, 0.7456], ["Cu", "4b", 0.2147, 0.2545, 0.4976], ["Cu", "4b", 0.3305, 0.1098, 0.2265], ["Cu", "4b", 0.3356, 0.3747, 0.2451], ["Te", "2a", 0.2112, 0, 0.5283], ["Te", "2a", 0.6991, 0, 0.4696], ["Te", "4b", 0.4698, 0.2646, 0.9831], ["S", "2a", 0.2286, 0, 0.02], ["S", "2a", 0.7419, 0, 0.7711], ["S", "2a", 0.9631, 0, 0.2229], ["S", "4b", 0.0781, 0.3867, 0.9921], ["S", "4b", 0.1995, 0.2363, 0.7438], ["S", "4b", 0.3419, 0.1263, 0.4807], ["S", "4b", 0.3693, 0.3747, 0.5203], ["S", "4b", 0.453, 0.2401, 0.2453]], "relaxed_in": "r²SCAN", "starting_structure": "a calculated one from the Open Quantum Materials Database"}, "ground_state": {"method": "r²SCAN", "program": "dft", "energy_above_hull_meV_per_atom": 19, "magnetic_order": "none"}, "notes_on_the_results": {"notes": ["r²SCAN's gap with the coupling, 0.55 eV, is well under HSE06's with spin–orbit coupling, 1.23, which can make the spin splittings many times too large.", "Without the coupling, neither edge is a threefold level that lies clear of the other bands, so no split-off energy is given.", "Spins at the valence edge: the band's two branches lie within 1 meV of each other. Near Γ they part by 2αk, with a linear coefficient α of 0.07 eV Å along [0 1 0], under 0.05 along [2 0 −1], and next to nothing at right angles to both. The spins mix Rashba's pattern with Dresselhaus's. Their component along any one axis makes up at most 78% of their squared length, with each direction of k weighted by its splitting squared. Rashba's pattern makes up 80% of the spins' squared length, with the same weights.", "Spins at the conduction edge: the band's two branches lie 5.0 meV apart. The edge lies 0.031 Å⁻¹ from the zone-boundary point k = (0, 1, 0.5), where time reversal makes them meet, and under 1 meV lower than the band there. Near that point they part by 2αk, with a linear coefficient α of 0.09 eV Å along [1 0 −2] and next to nothing across it. The spins keep mostly to one axis, along [0 1 0]. Their component along it makes up 98% of their squared length, with each direction of k weighted by its splitting squared. Rashba's pattern makes up 36% of the spins' squared length, with the same weights."]}, "run_times": {"this_property": ["r²SCAN+SOC single point with band energies (27 atoms, 3×3×3 k-mesh, with a search for the band edges over many further k-points): 2.9 min on 16 vCPUs (AMD EPYC)."]}}